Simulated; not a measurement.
{"material": "InAs₀.₆₈₇₅P₀.₃₁₂₅/CdS₀.₆₈₇₅Se₀.₃₁₂₅ on InP(110)", "family": "junctions between semiconductors of different families", "design": {"substrate": "InP", "face": "110", "first": "InAs0.6875P0.3125", "second": "CdS0.6875Se0.3125"}, "junction": "InAs₀.₆₈₇₅P₀.₃₁₂₅/CdS₀.₆₈₇₅Se₀.₃₁₂₅ on InP(110)", "substrate": "InP", "face": "110", "method": "VASP. Each layer is strained to the substrate's lattice and relaxed in r²SCAN+rVV10. Its band edges are HSE06's, plus the shift that spin–orbit coupling gives the valence edge in r²SCAN. A superlattice of the two, relaxed in r²SCAN, lines them up. An alloy's conduction edge is the centre of its lowest unfolded valley. Its valence edge comes from the centre of its cell's three top levels, split again by the standard three-band formula, with its parents' calculated splitting under this strain and the cell's own strength of spin–orbit coupling.", "check_against_measurements": {"summary": "Against 14 measured junctions between families, the barrier for holes missed by 0.38 eV on average and by up to 0.75. Ten have germanium or its tin alloy as one side, six of them from one laboratory, and all ten steps came out too large in size. Only two join a III–V to a II–VI, and both came out about 0.2 eV too small. The other two, with silicon and copper chloride, came out 0.6 eV too small, and silicon-rich layers were left out of these rules after that was seen. Ten were measured on (001), where the offset depends on the interface's make-up, and all were calculated on (110). Barriers for electrons missed by 0.34 on average, their changes were no better than predicting none, and the gaps weren't scored.", "properties": {"barrier for holes": {"bar": "missed, with values 0.38 eV off on average against a bar of 0.34, though its error in a change is 0.17 where predicting no change has 0.49", "least_change_taken_as_resolved": "0.65 eV"}}, "failed": {"barrier for electrons": "an error in a change of 0.34 eV, against a bar of 0.17 and 0.33 for predicting no change"}}, "limits": "The atoms are at rest and the interfaces abrupt. Each layer is taken as coherent and uniform, whether or not it could be grown so. This method's gaps are mostly too small, by up to about 0.3 eV in cubic III–V compounds, 0.5 in cubic II–VI ones and 0.9 in ZnO, so it can close a narrow gap that is really open. Real interfaces between families mix and dope each other, which is left out. Against the centre of the top levels in cells of 256 atoms, in r²SCAN without spin–orbit coupling, an alloy's valence edge was mostly within 0.04 eV, but up to 0.12 too low in alloys of very unlike anions, whose highest, partly localised level lay up to 0.18 above it. The small cell also mixes the valleys, so the conduction edge can lie 0.3 eV above the cell's lowest level, and is then uncertain by about 0.1.", "definition": "A barrier is the step in energy that a carrier meets in passing from the first layer into the second, as the mean of the superlattice's two interfaces. For electrons it is the second layer's conduction edge less the first's, and for holes the first layer's valence edge less the second's.", "barriers_eV": {"HSE06": {"electrons": 0.021, "holes": 1.108}, "HSE06 with spin–orbit coupling": {"electrons": 0.021, "holes": 1.118}}, "alignment_as_calculated": "of type I, with both carriers in the first layer, though its smaller barrier is near enough to zero for the method's error to change the type", "first_layer": {"material": "InAs0.6875P0.3125", "cell": "one special quasirandom structure of 32 atoms", "unstrained_a_by_Vegards_law_A": 6.023, "mean_strain_in_plane_percent": -2.29, "strain_along_growth_axis_percent": 1.78, "mean_tensile_stress_in_plane_GPa": -2.8, "mean_bond_lengths_A": {"In–As": 2.604, "In–P": 2.543}, "band_gap_eV": {"HSE06": 0.722, "HSE06 with spin–orbit coupling": 0.66}, "HSE06_valleys_above_conduction_edge_eV": {"Γ": [0.0], "L": [1.19, 1.19, 0.8, 0.79], "X": [1.34, 1.34, 1.08], "Δ": [1.41, 1.41, 1.16]}, "splitting_of_top_two_valence_bands_from_its_parents_under_this_strain_eV": 0.122, "small_cells_own_highest_level_above_the_valence_edge_eV": 0.003, "structure_before_relaxing": {"cell_A": [[8.323, 0.0, 0.0], [0.0, 11.77, 0.0], [0.0, 0.0, 8.637]], "symbols": ["In", "As", "In", "As", "In", "P", "In", "As", "In", "As", "In", "As", "In", "As", "In", "P", "In", "As", "In", "As", "In", "As", "In", "As", "In", "As", "In", "P", "In", "P", "In", "P"], "positions_A": [[0.0, 0.0, 1.08], [0.0, 1.471, 3.239], [2.081, 2.942, 3.239], [2.081, 4.414, 1.08], [0.0, 0.0, 5.398], [0.0, 1.471, 7.557], [2.081, 2.942, 7.557], [2.081, 4.414, 5.398], [0.0, 5.885, 1.08], [0.0, 7.356, 3.239], [2.081, 8.828, 3.239], [2.081, 10.299, 1.08], [0.0, 5.885, 5.398], [0.0, 7.356, 7.557], [2.081, 8.828, 7.557], [2.081, 10.299, 5.398], [4.161, 0.0, 1.08], [4.161, 1.471, 3.239], [6.242, 2.942, 3.239], [6.242, 4.414, 1.08], [4.161, 0.0, 5.398], [4.161, 1.471, 7.557], [6.242, 2.942, 7.557], [6.242, 4.414, 5.398], [4.161, 5.885, 1.08], [4.161, 7.356, 3.239], [6.242, 8.828, 3.239], [6.242, 10.299, 1.08], [4.161, 5.885, 5.398], [4.161, 7.356, 7.557], [6.242, 8.828, 7.557], [6.242, 10.299, 5.398]]}, "structure_after_relaxing": {"cell_A": [[8.323, 0.0, 0.0], [0.0, 11.77, 0.0], [0.0, 0.0, 8.67]], "symbols": ["In", "As", "In", "As", "In", "P", "In", "As", "In", "As", "In", "As", "In", "As", "In", "P", "In", "As", "In", "As", "In", "As", "In", "As", "In", "As", "In", "P", "In", "P", "In", "P"], "positions_A": [[-0.041, 0.008, 1.034], [-0.006, 1.404, 3.258], [2.083, 2.952, 3.25], [2.086, 4.392, 1.068], [-0.004, -0.027, 5.468], [-0.007, 1.411, 7.578], [2.037, 2.904, 7.586], [2.086, 4.391, 5.434], [0.001, 5.931, 1.082], [-0.01, 7.372, 3.257], [2.079, 8.898, 3.299], [2.077, 10.271, 1.071], [-0.006, 5.92, 5.42], [-0.009, 7.376, 7.58], [2.122, 8.853, 7.541], [2.077, 10.285, 5.435], [4.202, -0.018, 1.082], [4.167, 1.411, 3.26], [6.24, 2.962, 3.255], [6.237, 4.393, 1.068], [4.165, -0.052, 5.421], [4.166, 1.416, 7.578], [6.284, 2.914, 7.581], [6.237, 4.389, 5.434], [4.161, 5.96, 1.031], [4.171, 7.364, 3.257], [6.244, 8.934, 3.252], [6.245, 10.273, 1.069], [4.168, 5.949, 5.47], [4.172, 7.378, 7.578], [6.203, 8.89, 7.584], [6.245, 10.277, 5.432]]}}, "second_layer": {"material": "CdS0.6875Se0.3125", "cell": "one special quasirandom structure of 32 atoms", "unstrained_a_by_Vegards_law_A": 5.942, "mean_strain_in_plane_percent": -0.96, "strain_along_growth_axis_percent": 1.0, "mean_tensile_stress_in_plane_GPa": -0.8, "mean_bond_lengths_A": {"Cd–S": 2.538, "Cd–Se": 2.627}, "band_gap_eV": {"HSE06": 1.851, "HSE06 with spin–orbit coupling": 1.799}, "HSE06_valleys_above_conduction_edge_eV": {"Γ": [0.0], "L": [1.98, 1.98, 1.85, 1.85], "X": [2.36, 2.36, 2.29], "Δ": [2.46, 2.46, 2.39]}, "splitting_of_top_two_valence_bands_from_its_parents_under_this_strain_eV": 0.045, "small_cells_own_highest_level_above_the_valence_edge_eV": 0.007, "structure_before_relaxing": {"cell_A": [[8.323, 0.0, 0.0], [0.0, 11.77, 0.0], [0.0, 0.0, 8.452]], "symbols": ["Cd", "S", "Cd", "S", "Cd", "Se", "Cd", "S", "Cd", "S", "Cd", "S", "Cd", "S", "Cd", "Se", "Cd", "S", "Cd", "S", "Cd", "S", "Cd", "S", "Cd", "S", "Cd", "Se", "Cd", "Se", "Cd", "Se"], "positions_A": [[0.0, 0.0, 1.056], [0.0, 1.471, 3.17], [2.081, 2.942, 3.17], [2.081, 4.414, 1.056], [0.0, 0.0, 5.282], [0.0, 1.471, 7.396], [2.081, 2.942, 7.396], [2.081, 4.414, 5.282], [0.0, 5.885, 1.056], [0.0, 7.356, 3.17], [2.081, 8.828, 3.17], [2.081, 10.299, 1.056], [0.0, 5.885, 5.282], [0.0, 7.356, 7.396], [2.081, 8.828, 7.396], [2.081, 10.299, 5.282], [4.161, 0.0, 1.056], [4.161, 1.471, 3.17], [6.242, 2.942, 3.17], [6.242, 4.414, 1.056], [4.161, 0.0, 5.282], [4.161, 1.471, 7.396], [6.242, 2.942, 7.396], [6.242, 4.414, 5.282], [4.161, 5.885, 1.056], [4.161, 7.356, 3.17], [6.242, 8.828, 3.17], [6.242, 10.299, 1.056], [4.161, 5.885, 5.282], [4.161, 7.356, 7.396], [6.242, 8.828, 7.396], [6.242, 10.299, 5.282]]}, "structure_after_relaxing": {"cell_A": [[8.323, 0.0, 0.0], [0.0, 11.77, 0.0], [0.0, 0.0, 8.487]], "symbols": ["Cd", "S", "Cd", "S", "Cd", "Se", "Cd", "S", "Cd", "S", "Cd", "S", "Cd", "S", "Cd", "Se", "Cd", "S", "Cd", "S", "Cd", "S", "Cd", "S", "Cd", "S", "Cd", "Se", "Cd", "Se", "Cd", "Se"], "positions_A": [[0.058, 0.027, 1.128], [0.007, 1.525, 3.167], [2.08, 2.976, 3.184], [2.074, 4.399, 1.082], [0.004, 0.085, 5.237], [0.006, 1.512, 7.441], [2.136, 3.047, 7.425], [2.074, 4.402, 5.283], [-0.001, 5.862, 1.062], [0.016, 7.282, 3.174], [2.081, 8.769, 3.123], [2.089, 10.288, 1.085], [0.005, 5.878, 5.303], [0.018, 7.277, 7.434], [2.02, 8.841, 7.49], [2.09, 10.276, 5.285], [4.103, 0.074, 1.061], [4.153, 1.513, 3.169], [6.242, 2.961, 3.178], [6.249, 4.397, 1.082], [4.156, 0.132, 5.306], [4.153, 1.513, 7.441], [6.184, 3.032, 7.429], [6.249, 4.401, 5.283], [4.163, 5.822, 1.124], [4.146, 7.295, 3.174], [6.242, 8.709, 3.18], [6.233, 10.292, 1.084], [4.158, 5.837, 5.239], [4.146, 7.288, 7.433], [6.306, 8.781, 7.428], [6.231, 10.286, 5.282]]}}, "superlattice_before_relaxing": {"cell_A": [[8.323, 0.0, 0.0], [0.0, 11.77, 0.0], [0.0, 0.0, 34.314]], "symbols": ["In", "As", "In", "As", "In", "P", "In", "As", "In", "As", "In", "As", "In", "As", "In", "P", "In", "As", "In", "As", "In", "As", "In", "As", "In", "As", "In", "P", "In", "P", "In", "P", "In", "As", "In", "As", "In", "P", "In", "As", "In", "As", "In", "As", "In", "As", "In", "P", "In", "As", "In", "As", "In", "As", "In", "As", "In", "As", "In", "P", "In", "P", "In", "P", "Cd", "S", "Cd", "S", "Cd", "Se", "Cd", "S", "Cd", "S", "Cd", "S", "Cd", "S", "Cd", "Se", "Cd", "S", "Cd", "S", "Cd", "S", "Cd", "S", "Cd", "S", "Cd", "Se", "Cd", "Se", "Cd", "Se", "Cd", "S", "Cd", "S", "Cd", "Se", "Cd", "S", "Cd", "S", "Cd", "S", "Cd", "S", "Cd", "Se", "Cd", "S", "Cd", "S", "Cd", "S", "Cd", "S", "Cd", "S", "Cd", "Se", "Cd", "Se", "Cd", "Se"], "positions_A": [[8.282, 0.008, 1.034], [8.317, 1.404, 3.258], [2.083, 2.952, 3.25], [2.086, 4.392, 1.068], [8.318, 11.743, 5.468], [8.316, 1.411, 7.578], [2.037, 2.904, 7.586], [2.086, 4.391, 5.434], [0.001, 5.931, 1.082], [8.313, 7.372, 3.257], [2.079, 8.898, 3.299], [2.077, 10.271, 1.071], [8.317, 5.92, 5.42], [8.314, 7.376, 7.58], [2.122, 8.853, 7.541], [2.077, 10.285, 5.435], [4.202, 11.752, 1.082], [4.167, 1.411, 3.26], [6.24, 2.962, 3.255], [6.237, 4.393, 1.068], [4.165, 11.718, 5.421], [4.166, 1.416, 7.578], [6.284, 2.914, 7.581], [6.237, 4.389, 5.434], [4.161, 5.96, 1.031], [4.171, 7.364, 3.257], [6.244, 8.934, 3.252], [6.245, 10.273, 1.069], [4.168, 5.949, 5.47], [4.172, 7.378, 7.578], [6.203, 8.89, 7.584], [6.245, 10.277, 5.432], [8.282, 0.008, 9.704], [8.317, 1.404, 11.928], [2.083, 2.952, 11.92], [2.086, 4.392, 9.737], [8.318, 11.743, 14.137], [8.316, 1.411, 16.247], [2.037, 2.904, 16.256], [2.086, 4.391, 14.104], [0.001, 5.931, 9.752], [8.313, 7.372, 11.927], [2.079, 8.898, 11.968], [2.077, 10.271, 9.741], [8.317, 5.92, 14.09], [8.314, 7.376, 16.249], [2.122, 8.853, 16.211], [2.077, 10.285, 14.104], [4.202, 11.752, 9.752], [4.167, 1.411, 11.929], [6.24, 2.962, 11.925], [6.237, 4.393, 9.737], [4.165, 11.718, 14.091], [4.166, 1.416, 16.248], [6.284, 2.914, 16.25], [6.237, 4.389, 14.103], [4.161, 5.96, 9.7], [4.171, 7.364, 11.926], [6.244, 8.934, 11.922], [6.245, 10.273, 9.739], [4.168, 5.949, 14.139], [4.172, 7.378, 16.248], [6.203, 8.89, 16.253], [6.245, 10.277, 14.102], [0.058, 0.027, 18.467], [0.007, 1.525, 20.506], [2.08, 2.976, 20.523], [2.074, 4.399, 18.421], [0.004, 0.085, 22.576], [0.006, 1.512, 24.78], [2.136, 3.047, 24.764], [2.074, 4.402, 22.622], [8.322, 5.862, 18.401], [0.016, 7.282, 20.514], [2.081, 8.769, 20.463], [2.089, 10.288, 18.424], [0.005, 5.878, 22.642], [0.018, 7.277, 24.773], [2.02, 8.841, 24.829], [2.09, 10.276, 22.624], [4.103, 0.074, 18.4], [4.153, 1.513, 20.508], [6.242, 2.961, 20.518], [6.249, 4.397, 18.421], [4.156, 0.132, 22.645], [4.153, 1.513, 24.78], [6.184, 3.032, 24.769], [6.249, 4.401, 22.622], [4.163, 5.822, 18.463], [4.146, 7.295, 20.513], [6.242, 8.709, 20.519], [6.233, 10.292, 18.423], [4.158, 5.837, 22.578], [4.146, 7.288, 24.772], [6.306, 8.781, 24.768], [6.231, 10.286, 22.621], [0.058, 0.027, 26.954], [0.007, 1.525, 28.993], [2.08, 2.976, 29.01], [2.074, 4.399, 26.909], [0.004, 0.085, 31.064], [0.006, 1.512, 33.267], [2.136, 3.047, 33.251], [2.074, 4.402, 31.109], [8.322, 5.862, 26.888], [0.016, 7.282, 29.001], [2.081, 8.769, 28.95], [2.089, 10.288, 26.912], [0.005, 5.878, 31.129], [0.018, 7.277, 33.26], [2.02, 8.841, 33.316], [2.09, 10.276, 31.111], [4.103, 0.074, 26.888], [4.153, 1.513, 28.995], [6.242, 2.961, 29.005], [6.249, 4.397, 26.909], [4.156, 0.132, 31.133], [4.153, 1.513, 33.268], [6.184, 3.032, 33.256], [6.249, 4.401, 31.109], [4.163, 5.822, 26.95], [4.146, 7.295, 29.0], [6.242, 8.709, 29.006], [6.233, 10.292, 26.91], [4.158, 5.837, 31.066], [4.146, 7.288, 33.259], [6.306, 8.781, 33.255], [6.231, 10.286, 31.108]]}, "superlattice_after_relaxing": {"cell_A": [[8.323, 0.0, 0.0], [0.0, 11.77, 0.0], [0.0, 0.0, 34.314]], "symbols": ["In", "As", "In", "As", "In", "P", "In", "As", "In", "As", "In", "As", "In", "As", "In", "P", "In", "As", "In", "As", "In", "As", "In", "As", "In", "As", "In", "P", "In", "P", "In", "P", "In", "As", "In", "As", "In", "P", "In", "As", "In", "As", "In", "As", "In", "As", "In", "P", "In", "As", "In", "As", "In", "As", "In", "As", "In", "As", "In", "P", "In", "P", "In", "P", "Cd", "S", "Cd", "S", "Cd", "Se", "Cd", "S", "Cd", "S", "Cd", "S", "Cd", "S", "Cd", "Se", "Cd", "S", "Cd", "S", "Cd", "S", "Cd", "S", "Cd", "S", "Cd", "Se", "Cd", "Se", "Cd", "Se", "Cd", "S", "Cd", "S", "Cd", "Se", "Cd", "S", "Cd", "S", "Cd", "S", "Cd", "S", "Cd", "Se", "Cd", "S", "Cd", "S", "Cd", "S", "Cd", "S", "Cd", "S", "Cd", "Se", "Cd", "Se", "Cd", "Se"], "positions_A": [[8.295, 0.037, 1.181], [8.321, 1.522, 3.327], [2.083, 3.066, 3.276], [2.085, 4.449, 1.076], [8.32, 11.854, 5.522], [8.316, 1.531, 7.616], [2.037, 3.02, 7.614], [2.085, 4.501, 5.46], [-0.0, 5.963, 1.119], [8.314, 7.499, 3.237], [2.079, 9.037, 3.334], [2.08, 10.326, 1.068], [8.316, 6.031, 5.402], [8.313, 7.474, 7.578], [2.118, 8.958, 7.578], [2.078, 10.399, 5.48], [4.193, 11.813, 1.069], [4.164, 1.515, 3.232], [6.24, 3.068, 3.276], [6.237, 4.448, 1.073], [4.164, 11.836, 5.417], [4.165, 1.53, 7.583], [6.283, 3.029, 7.618], [6.238, 4.494, 5.46], [4.161, 5.96, 1.237], [4.169, 7.502, 3.339], [6.243, 9.066, 3.309], [6.245, 10.36, 1.124], [4.169, 6.052, 5.521], [4.171, 7.487, 7.616], [6.205, 8.992, 7.614], [6.245, 10.395, 5.483], [8.285, 0.117, 9.728], [8.313, 1.514, 11.944], [2.085, 3.046, 11.941], [2.086, 4.5, 9.767], [8.322, 11.872, 14.158], [8.335, 1.503, 16.272], [2.052, 2.97, 16.215], [2.086, 4.506, 14.109], [0.001, 6.038, 9.76], [8.309, 7.48, 11.938], [2.077, 9.006, 12.006], [2.076, 10.38, 9.775], [8.32, 6.038, 14.109], [8.33, 7.406, 16.314], [2.111, 8.903, 16.19], [2.077, 10.404, 14.141], [4.199, 11.864, 9.759], [4.172, 1.511, 11.95], [6.238, 3.074, 11.974], [6.237, 4.501, 9.779], [4.163, 11.849, 14.138], [4.15, 1.47, 16.338], [6.273, 2.939, 16.254], [6.236, 4.5, 14.161], [4.16, 6.064, 9.725], [4.175, 7.482, 11.933], [6.246, 9.052, 11.922], [6.246, 10.391, 9.75], [4.162, 6.063, 14.132], [4.154, 7.435, 16.252], [6.212, 8.87, 16.115], [6.247, 10.403, 14.091], [0.065, 0.027, 18.311], [0.011, 1.427, 20.444], [2.081, 2.888, 20.481], [2.091, 4.333, 18.365], [0.005, -0.024, 22.514], [0.006, 1.388, 24.736], [2.131, 2.933, 24.734], [2.076, 4.296, 22.594], [8.319, 5.817, 18.368], [0.014, 7.154, 20.536], [2.079, 8.626, 20.411], [2.073, 10.196, 18.391], [0.005, 5.766, 22.664], [0.015, 7.182, 24.775], [2.023, 8.74, 24.778], [2.089, 10.159, 22.561], [4.097, -0.013, 18.466], [4.152, 1.425, 20.561], [6.242, 2.863, 20.488], [6.232, 4.326, 18.386], [4.156, 0.009, 22.669], [4.153, 1.402, 24.786], [6.189, 2.919, 24.733], [6.247, 4.297, 22.594], [4.165, 5.861, 18.225], [4.146, 7.154, 20.429], [6.241, 8.572, 20.465], [6.251, 10.217, 18.394], [4.158, 5.74, 22.528], [4.149, 7.184, 24.732], [6.303, 8.691, 24.735], [6.234, 10.168, 22.564], [0.052, -0.078, 26.928], [0.01, 1.414, 28.979], [2.08, 2.879, 28.986], [2.076, 4.293, 26.879], [-0.004, -0.048, 31.04], [-0.01, 1.423, 33.241], [2.149, 2.964, 33.269], [2.076, 4.294, 31.095], [8.321, 5.757, 26.883], [0.017, 7.167, 28.999], [2.081, 8.654, 28.901], [2.086, 10.178, 26.87], [-0.001, 5.761, 31.128], [-0.024, 7.235, 33.231], [2.012, 8.774, 33.311], [2.086, 10.155, 31.061], [4.106, -0.042, 26.886], [4.15, 1.405, 28.986], [6.241, 2.849, 28.958], [6.248, 4.29, 26.87], [4.164, -0.017, 31.092], [4.174, 1.398, 33.224], [6.176, 2.995, 33.244], [6.245, 4.293, 31.056], [4.164, 5.727, 26.922], [4.144, 7.176, 28.994], [6.243, 8.594, 29.013], [6.234, 10.172, 26.905], [4.16, 5.734, 31.08], [4.183, 7.262, 33.249], [6.31, 8.846, 33.435], [6.237, 10.149, 31.132]]}, "run_times": ["r²SCAN+rVV10 relaxation of a strained layer in VASP, 2 runs (32 atoms): 1,584 to 1,862 s each on 16 vCPUs (AMD EPYC).", "r²SCAN and HSE06 levels of a strained layer in VASP, 2 runs (32 atoms): 2,139 to 2,863 s each on 16 vCPUs (AMD EPYC, Intel Xeon).", "r²SCAN levels of a strained layer, without and with spin–orbit coupling, in VASP, 2 runs (32 atoms): 602 to 2,381 s each on 16 vCPUs (AMD EPYC).", "r²SCAN relaxation of the superlattice in VASP (128 atoms): 4,443 s on 60 vCPUs (AMD EPYC)."]}